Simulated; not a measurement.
{"formula": "Gd2AgHg", "space_group": "Fm-3m", "property": "optical response and colour of a metal", "method": {"name": "r²SCAN", "program": "dft", "known_error": "In our tests on 21 metals, its reflectance near 633 nm missed the measured one by 4 percentage points in the median, but by 19 to 28 in copper, TiN and AuAl₂, and in an earlier test by 38 in VN."}, "notes": ["The spectrum is that of independent particles, without local fields or spin–orbit coupling. The free electrons' damping isn't calculated, but taken as 0.1 eV. The transitions between bands are smeared by 0.1 eV, and their lifetimes, which would smooth peaks and dips, are left out.", "A reflectance is a flat surface's at normal incidence, and the colour is that of its mirror reflection in daylight. They and ε are means over polarisations. The film is free-standing and has that mean ε, and the sunlight is AM1.5G. The sphere is far smaller than the wavelength, and a value for a range is a mean over photon energy. The dip is the lowest clear local minimum from 390 to 750 nm, and its place is only rough.", "The lowest plasmon is taken as the first energy at which ε₁ rises through zero with an ε₂ under 2, or under 5 if that zero is sharp. The strongest peak of energy loss can lie far higher. Over 8 eV ε₁ often grazes zero, so the plasmon can be many eV wide, and another zero could have counted. Its energy hasn't been tested against measurement.", "The remaining notes are on the crystal's structure and ground state.", "r²SCAN can choose the wrong magnetic order in a metal."], "caution": "The crystal's structure or ground state is in some doubt; see the notes after the results.", "values": {"unscreened_plasma_energy_of_free_electrons_eV": 3.15, "polarisation_of_plasmon_and_onset": "in the direction in which the crystal conducts best", "lowest_plasmon_eV": 11.37, "interband_onset_eV": null, "reflectance_percent": {"450 nm": 41, "550 nm": 49, "633 nm": 47, "650 nm": 47}, "permittivity_at_633_nm": {"ε1": 0.11, "ε2": 13}, "dip_in_reflectance": {"wavelength_nm": 390, "reflectance_percent": 35}, "interband_ε2": {"0.5 eV": 53, "0.75 eV": 40, "1 eV": 34, "1.25 eV": 23, "1.5 eV": 15, "2 eV": 13, "3 eV": 7.9, "5 eV": 5.1}, "colour_CIELAB": {"L*": 75, "a*": -7, "b*": 7, "C*": 10}, "sunlight_absorbed_by_an_opaque_piece_percent": 45, "daylight_through_a_10_nm_film_percent": 32, "width_of_hyperbolic_range_eV": null, "absorption_of_a_small_sphere_in_water_um2_per_um3": {"400 to 700 nm": 23, "700 to 1350 nm": 7.7}, "mean_interband_ε2_from_800_to_2500_nm": 31}, "structure": {"cell": {"a": 7.399}, "sites": [["Gd", "8c", 0.25, 0.25, 0.25], ["Ag", "4a", 0, 0, 0], ["Hg", "4b", 0.5, 0.5, 0.5]], "relaxed_in": "r²SCAN", "starting_structure": "a calculated one from the Materials Project"}, "ground_state": {"method": "r²SCAN", "program": "dft", "energy_above_hull_meV_per_atom": 12, "magnetic_order": "antiferromagnetic"}, "notes_on_the_results": {"notes": ["The free electrons' plasma energy is 3.15 eV (3.5 along c, 2.9 along b and 2.9 along a). The plasmon is given for light polarised in the direction in which the crystal conducts best. That polarisation's ε₁ first rises through zero at 1.66 eV, but with an ε₂ of 12 that is too damped to count as a plasmon. The lowest zero that is sharp, or has little loss, is the plasmon at 11.37 eV.", "Up to 8 eV, the mean ε₂ of the transitions between bands has a local peak of 6.2 at 6.2 eV. For light polarised in the direction in which the crystal conducts best, the ε₂ of the transitions between bands is already over 1 at 0.3 eV, the lowest energy that is looked at, so no onset is given. A clear window, in which it stays under 1 just above the plasmon, is looked for only where the plasmon lies under 5 eV.", "At 633 nm, by axis, ε is −0.33 + 13i along a, −0.33 + 13i along b and 0.98 + 13i along c.", "The absorption of a small sphere of it in water has no strong, clear peak between 0.5 and 5 eV, but rises to 95 μm² per μm³ by 5 eV. The sphere's plasmon needs ε₁ near −3.5 and a small ε₂.", "From 3.35 eV to 3.80 eV, ε₁ is negative for one polarisation and positive for another, and that is the widest of several such stretches. But to count as hyperbolic it has to be larger in size than ε₂ in both, and no such range is 0.05 eV wide. Within that stretch it comes nearest at 3.56 eV, where ε is −0.72 + 9.0i along c and 1.3 + 8.4i along b.", "r²SCAN puts the filled d bands of Ag too high, so any transitions from them begin too low, in a true metal by some tenths of an eV. These are the figures of the magnetic order that is given, and can change much with that order. The plasma energy and colour can be far off if the moments are false. Its magnetic order, with its orbitals, has less symmetry than the structure, and so adds to any difference between polarisations. Domains, or warmth, would average that part out. r²SCAN misplaces the f levels of Gd, so the transitions from or to them are unreliable.", "The order of its spins splits polarisations that the structure makes alike, so its contrast between polarisations and any hyperbolic range may owe something to that order, and aren't given as values.", "The remaining notes are on the crystal's structure and ground state.", "In its magnetic order, a distortion strains the crystal by up to 0.7%, which is averaged out in the structure that is given."]}, "run_times": {"this_property": ["r²SCAN single point with independent-particle optics (8 atoms, 1,372 k-points, 182 bands, k·p interpolation between the k-points, spin-polarised): 4.4 min on 16 vCPUs (Intel Xeon)."]}}